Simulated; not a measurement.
{"material": "amorphous Ge₂₆Se₆₅Te₉", "family": "selector and phase-change alloys", "design": {"base": "Se", "second": "Te", "second_percent": 9, "third": "Ge", "third_percent": 26, "fourth": null, "fourth_percent": 0}, "nominal_atomic_percent": {"Ge": 26.0, "Se": 65.0, "Te": 9.0}, "method": "One cell of this glass, which learned potentials quenched from the melt and DFT then relaxed. One cell's values scatter about the glass's. The melts were cooled under a load, which was chosen to bring six trial glasses near their measured densities. So fast a quench leaves more disorder than a real glass has, and the composition may really crystallise or unmix. VASP then calculated the cells in r²SCAN+rVV10 at one k-point, without spin. A cell counts as relaxed if no force is over 0.15 eV/Å. A learned potential proposes how the ions follow a strain or a field, and directions in which it slides are pinned. That can leave one cell's modulus a fifth too high. The moduli are Voigt's averages, an upper bound. Neighbours are counted within 0.4 Å of the sum of their covalent radii but not across four-membered rings, and their means are over the atoms. The mean bond length averages each kind of bond's median. The formation energy is from the elements' crystals and molecules, whose runs had their own cutoff and k-meshes, with no correction. The electrons' responses are plain r²SCAN's. The spectrum is of independent electrons on a finer mesh, with the empty bands raised by HSE06's shift. Tauc's line is fitted where α is 100,000 to 400,000 per cm. The index is at 1550 nm, from that spectrum alone. The index leaves out the defects' absorption, below the Tauc gap or under 0.25 eV in r²SCAN. A nearly gapless cell's index can be a fifth from the others'.", "check_against_measurements": {"summary": "Against measurements on chalcogenide films and glasses, this method's mean error, and its root-mean-square error in a change, were: density 3% low and 4% (32 cases, and 1 with no value); Young's modulus 14% low and 20% (32 cases); index 7% high and 11% (18 cases); dielectric constant κ 4% high and 24% (8 cases, and 2 with no value); Tauc gap 22% low and 29% (27 cases). Over amorphous materials of all sorts, they were 1% high and 2% for 50 bond lengths, and 1% high and 13% for 53 coordination numbers. Between like materials the Tauc gap did no better than predicting no change. There were too few cases to judge dielectric constant κ. No formation energy or thermal conductivity was compared.", "properties": {"density": {"bar": "met", "least_change_taken_as_resolved": "10%"}, "Young's modulus": {"bar": "missed, with an error in a change of 20%, against a bar of 13% and 44% for predicting no change", "least_change_taken_as_resolved": "22%"}, "refractive index": {"bar": "missed, with an error in a change of 11%, against a bar of 3.5% and 22% for predicting no change", "least_change_taken_as_resolved": "13%"}, "mean bond length": {"bar": "missed, with an error in a change of 2.7% among films, against a bar of 2% and 22% for predicting no change", "least_change_taken_as_resolved": "4%"}, "mean coordination number": {"bar": "missed, with an error in a change of 13% (15% among films), against a bar of 10% and 69% for predicting no change", "least_change_taken_as_resolved": "17%"}}, "failed": {"Tauc gap, between like materials": "an error in a change of 29%, against a bar of 9% and 24% for predicting no change"}}, "atoms_in_the_cell": {"Ge": 26, "Se": 65, "Te": 9}, "density_g_per_cm3": 4.29, "youngs_modulus_gpa": 15.376, "mean_coordination": 2.52, "mean_bond_length_angstrom": 2.411, "formation_energy_ev_per_atom": -0.135, "static_dielectric_constant": 10.222, "refractive_index": 2.603, "tauc_gap_ev": 1.4, "bulk_modulus_gpa": 12.167, "shear_modulus_gpa": 5.963, "electronic_dielectric_constant": 6.608, "hse06_gap_between_levels_at_gamma_ev": 0.732, "failures": [], "structure_from_the_learned_potential": {"cubic_cell_side_angstrom": 14.652, "positions_angstrom": {"Ge": [[0.237, 6.082, 8.079], [6.735, 0.805, 11.428], [8.158, 7.024, 4.901], [1.114, 5.463, 10.911], [6.467, 12.564, 13.645], [5.132, 10.915, 12.403], [11.033, 1.499, 5.363], [0.616, 5.112, 2.893], [13.241, 7.163, 5.298], [1.768, 3.475, 5.633], [10.489, 6.157, 13.076], [14.449, 0.824, 11.759], [5.446, 5.608, 3.079], [8.576, 12.523, 2.148], [11.459, 13.019, 7.153], [0.673, 12.945, 1.969], [8.758, 5.872, 1.552], [1.05, 4.412, 13.842], [13.364, 13.788, 14.559], [13.67, 10.218, 0.139], [6.235, 0.305, 1.745], [5.042, 2.378, 4.982], [7.424, 4.031, 10.549], [13.147, 14.216, 9.34], [4.555, 9.858, 9.12], [8.62, 3.289, 5.844]], "Se": [[11.734, 6.927, 7.135], [3.267, 12.058, 11.499], [10.365, 2.64, 7.341], [1.832, 4.505, 8.829], [5.413, 4.184, 9.286], [7.889, 10.603, 5.103], [10.446, 4.748, 0.334], [4.976, 0.276, 9.906], [14.407, 5.571, 0.741], [13.301, 14.154, 2.265], [4.535, 10.421, 2.529], [10.228, 13.903, 5.347], [4.582, 4.704, 5.107], [14.096, 4.239, 12.071], [4.783, 11.641, 7.475], [3.637, 6.171, 1.622], [2.571, 13.913, 2.932], [12.177, 8.416, 0.662], [1.825, 2.242, 14.456], [4.768, 1.956, 2.601], [3.216, 1.506, 6.179], [14.415, 2.238, 6.594], [4.576, 8.987, 13.653], [6.868, 13.506, 3.479], [8.089, 1.19, 0.516], [6.251, 7.757, 3.708], [11.622, 10.675, 7.156], [0.741, 7.528, 6.258], [2.049, 1.547, 12.239], [9.028, 5.691, 9.884], [13.551, 1.838, 9.829], [4.849, 13.891, 0.1], [8.467, 1.943, 10.276], [5.661, 2.229, 13.01], [13.282, 1.78, 4.614], [13.184, 5.174, 4.059], [13.751, 13.678, 7.12], [12.742, 1.084, 13.399], [6.402, 10.015, 10.609], [9.962, 6.543, 3.478], [2.238, 6.824, 3.408], [7.068, 4.242, 2.013], [12.076, 11.859, 14.108], [0.599, 9.475, 13.245], [0.117, 7.433, 10.037], [10.91, 4.924, 11.073], [10.835, 13.676, 9.341], [6.906, 1.691, 6.268], [6.84, 4.381, 12.835], [1.469, 2.962, 3.191], [7.992, 13.61, 12.169], [2.709, 5.664, 12.621], [12.342, 7.611, 13.083], [1.023, 13.31, 14.316], [9.642, 10.88, 3.468], [8.743, 8.856, 6.332], [12.856, 4.918, 7.667], [9.659, 2.69, 3.81], [7.843, 5.406, 6.584], [14.49, 13.212, 10.993], [4.851, 7.816, 7.928], [0.238, 10.624, 2.267], [7.792, 11.181, 0.365], [12.443, 8.917, 3.958], [7.842, 7.792, 0.517]], "Te": [[6.334, 13.424, 8.327], [2.866, 12.979, 5.268], [13.396, 10.836, 5.303], [3.074, 10.271, 4.517], [2.287, 9.973, 10.446], [5.078, 6.546, 10.167], [8.136, 7.221, 12.691], [10.071, 14.562, 1.491], [2.7, 9.862, 0.498]]}}, "structure_relaxed_by_dft": {"cubic_cell_side_angstrom": 14.678, "positions_angstrom": {"Ge": [[0.238, 6.016, 8.001], [6.772, 0.815, 11.396], [8.157, 7.091, 4.942], [1.151, 5.418, 10.859], [6.36, 12.667, 13.633], [4.94, 11.081, 12.377], [11.034, 1.446, 5.411], [0.609, 5.142, 2.887], [13.243, 7.219, 5.29], [1.674, 3.486, 5.654], [10.548, 6.234, 13.146], [14.437, 0.775, 11.836], [5.481, 5.633, 3.142], [8.488, 12.474, 2.08], [11.389, 13.004, 7.219], [0.651, 12.964, 2.097], [8.768, 5.898, 1.59], [1.137, 4.389, 13.84], [13.359, 13.728, 14.666], [13.716, 10.211, 0.405], [6.195, 0.322, 1.763], [5.02, 2.408, 5.009], [7.462, 4.068, 10.571], [13.102, 14.247, 9.382], [4.745, 9.88, 9.029], [8.638, 3.318, 5.815]], "Se": [[11.792, 6.973, 7.157], [3.108, 12.118, 11.31], [10.33, 2.626, 7.356], [1.911, 4.496, 8.771], [5.474, 4.215, 9.264], [7.962, 10.692, 5.102], [10.52, 4.832, 0.397], [5.117, 0.222, 9.771], [14.623, 5.715, 0.684], [13.183, 13.991, 2.358], [4.291, 10.722, 2.027], [10.132, 13.89, 5.425], [4.552, 4.729, 5.132], [14.176, 4.222, 12.101], [5.082, 11.65, 7.407], [3.646, 6.154, 1.678], [2.49, 14.126, 2.953], [12.386, 8.298, 0.865], [1.82, 2.208, 14.519], [4.696, 1.94, 2.639], [3.186, 1.542, 6.224], [14.39, 2.254, 6.734], [4.422, 9.0, 13.471], [6.733, 13.391, 3.404], [8.058, 1.146, 0.525], [6.244, 7.803, 3.734], [11.675, 10.652, 7.336], [0.771, 7.517, 6.202], [2.026, 1.426, 12.326], [9.064, 5.767, 9.956], [13.512, 1.841, 9.937], [4.78, 14.037, 0.056], [8.529, 1.976, 10.317], [5.59, 2.245, 12.894], [13.303, 1.68, 4.732], [13.175, 5.27, 3.967], [13.654, 13.762, 7.13], [12.734, 0.99, 13.5], [6.374, 10.066, 10.76], [9.956, 6.569, 3.525], [2.242, 6.817, 3.492], [7.084, 4.251, 2.07], [12.141, 11.74, 14.178], [0.745, 9.788, 13.471], [0.1, 7.365, 9.971], [10.979, 5.028, 11.119], [10.781, 13.721, 9.409], [6.917, 1.708, 6.221], [6.848, 4.339, 12.86], [1.389, 2.966, 3.186], [7.971, 13.604, 12.18], [2.793, 5.582, 12.55], [12.421, 7.698, 13.219], [1.023, 13.33, 14.473], [9.623, 10.833, 3.332], [8.804, 8.925, 6.321], [12.902, 4.85, 7.55], [9.711, 2.665, 3.809], [7.821, 5.424, 6.572], [14.467, 13.201, 11.015], [5.126, 7.825, 7.898], [0.365, 10.595, 2.451], [7.652, 11.186, 0.267], [12.399, 9.045, 4.059], [7.912, 7.838, 0.548]], "Te": [[6.618, 13.427, 8.307], [3.068, 13.2, 5.232], [13.449, 10.844, 5.519], [3.336, 10.493, 4.298], [2.366, 10.012, 10.085], [5.135, 6.559, 10.175], [8.174, 7.221, 12.746], [10.009, 14.499, 1.501], [2.575, 9.249, 0.57]]}}, "run_times": ["melt and quench on a learned NEP in LAMMPS, and an anneal on PET-MAD-S 1.6, 6 runs (100 atoms): 822 to 862 s each on 4 vCPUs (Intel Xeon).", "r²SCAN+rVV10 relaxation in VASP, 6 runs (100 atoms): 465 to 1,928 s each on 16 vCPUs (AMD EPYC).", "r²SCAN response to a field in VASP, 3 runs (100 atoms): 2,319 to 4,218 s each on 16 vCPUs (AMD EPYC).", "r²SCAN+rVV10 force constants in VASP, 3 runs (100 atoms): 504 to 1,099 s each on 16 vCPUs (AMD EPYC, Intel Xeon).", "r²SCAN+rVV10 elastic constants in VASP, 6 runs (100 atoms): 1,022 to 1,694 s each on 16 vCPUs (AMD EPYC, Intel Xeon).", "HSE06 levels in VASP, 4 runs (100 atoms): 189 to 341 s each on 16 vCPUs (AMD EPYC, Intel Xeon).", "r²SCAN optical spectrum in VASP, 4 runs (100 atoms): 625 to 763 s each on 16 vCPUs (AMD EPYC).", "r²SCAN response to a field in VASP, with no result: 6,565 s on 16 vCPUs (AMD EPYC)."]}